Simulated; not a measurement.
{"formula": "AlSiO3(OH)", "space_group": "P2_1/c", "property": "surface energy and band edges", "of": {"face": "(1 0 -2)", "termination": "O, with O at 0.11 Å and SiH at 0.68 Å beneath it as cut"}, "method": {"name": "r²SCAN on a slab, with HSE06 for the band edges that are marked so", "program": "dft", "known_error": "In our tests on ten faces, ionisation energies were on average 0.4 eV off in HSE06 and 0.8 in r²SCAN, and up to 1.1 and 1.7 too low (MgO), and seven faces' affinities 0.3 and 0.4 eV off on average, and up to 0.9 and 1.2; the surface energy is untested."}, "notes": ["The band edges are the crystal's own, and leave out the face's states in the gap.", "The cut breaks 8.5 Al–O (1.89 Å) and 8.5 Si–O (1.77 Å) bonds per nm², for the two new faces together.", "The slab is bare and stoichiometric. A learned potential (PET-OMat) chose its cut and starting positions, from which r²SCAN relaxed it, with its middle held. A reconstruction may have been missed.", "The remaining notes are on the crystal's structure and ground state.", "The measured crystal that matches it was made under high pressure, and may be only metastable at normal pressure.", "The gap in r²SCAN is typically 20 to 30% too narrow, by our tests."], "caution": "Some of these results are doubtful; see the notes after them.", "structure": {"cell": {"a": 7.002, "b": 4.373, "c": 9.185, "beta": 129.99}, "sites": [["Al", "4e", 0.1397, 0.029, 0.4353], ["H", "4e", 0.1373, 0.5359, 0.6878], ["Si", "4e", 0.4076, 0.0265, 0.8199], ["O", "4e", 0.1307, 0.7037, 0.7592], ["O", "4e", 0.1376, 0.1945, 0.6243], ["O", "4e", 0.3734, 0.1886, 0.9796], ["O", "4e", 0.3938, 0.7007, 0.1535]], "relaxed_in": "r²SCAN", "starting_structure": "a measured one from the Crystallography Open Database", "slab": {"atoms": 140, "thickness_A": 23.0, "surface_cell": {"a": 4.37, "b": 10.73, "gamma": 90.0}}}, "values": {"surface_energy_J_per_m2": 1.22, "ionisation_energy_eV": 8.54, "electron_affinity_eV": 1.65, "ionisation_energy_hse06_eV": 9.39, "electron_affinity_hse06_eV": 1.38, "gap_at_face_eV": 5.94, "filled_surface_states_above_valence_top_eV": 0.25, "empty_surface_states_below_conduction_bottom_eV": 0.71, "tensile_surface_stress_averaged_over_directions_N_per_m": -1.4, "outer_atoms_move_out_from_slab_middle_A": {"O": 0.03}}, "ground_state": {"method": "r²SCAN", "program": "dft", "energy_above_hull_meV_per_atom": 63, "magnetic_order": "none"}, "notes_on_the_results": {"notes": ["The gap is wider than any in our tests, so the band edges may be off by more than in those."]}, "run_times": {"this_property": ["The learned potential PET-OMat, first guess at the structure, which DFT may not use (28 atoms): 13 s on 4 vCPUs (AMD EPYC).", "The learned potential PET-OMat, screening and relaxations of candidate slabs, 4 runs: from 3.1 min (at most 128 atoms, 1 face) to 14 min (at most 128 atoms, 12 faces) on 16 vCPUs, summing to 31 min.", "r²SCAN relaxation in a fixed cell, 6 runs (cell with vacuum): from 36 s (84 atoms, 12 k-points, 6 steps) to 1.7 min (56 atoms, 12 k-points, 10 steps) on 16 vCPUs (Intel Xeon), summing to 5.6 min.", "r²SCAN single point, 8 runs (cell with vacuum): from 13 s (56 atoms, 6 k-points) to 42 s (140 atoms, 10 k-points) on 16 vCPUs (Intel Xeon), summing to 3.4 min.", "r²SCAN single point, 4 runs: from 10 s (28 atoms, 60 k-points) to 27 s (56 atoms, 6 k-points, cell with vacuum) on 4 vCPUs (Intel Xeon), summing to 58 s.", "r²SCAN single point with band energies, 3 runs (cell with vacuum): from 48 s (84 atoms, 15 k-points, bands at 35 k-points) to 1.8 min (140 atoms, 10 k-points, bands at 21 k-points) on 16 vCPUs (Intel Xeon), summing to 3.7 min.", "r²SCAN single point with band energies (28 atoms, 45 k-points, bands at 1 k-point): 8 s on 4 vCPUs (Intel Xeon).", "HSE06 single point, 4 runs: from 34 s (56 atoms, 6 k-points, cell with vacuum) to 2.0 min (84 atoms, 6 k-points, cell with vacuum) on 16 vCPUs (Intel Xeon), summing to 4.2 min.", "Together these used 13 vCPU-hours.", "These runs were for 3 cuts of its faces together."]}}